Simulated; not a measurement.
{"formula": "RbMgMnCl6", "space_group": "C2", "property": "magnetocrystalline anisotropy and orbital moments", "method": {"name": "r²SCAN with spin–orbit coupling, in the projected form, by second variation", "program": "dft", "known_error": "Our tests hardly cover such a crystal, and so don't give its error. r²SCAN has no unique form for spins that can tilt. On 60 random magnets with small cells, in the DFT code but with older PAW data and coarser k-meshes, the spin–orbit part in its multicollinear form, which we trust less, differed from the projected form's by a median of 21%, and had the other sign for 6. In the projected form, second variation came within 10% of self-consistent runs for 56 of the 58 of those that had both."}, "notes": ["These values belong to the calculated collinear order, which may well not be the real one, and another order would have others.", "None of the insulators with first-row d³ or high-spin d⁵ ions that we set against measurement had a measured anisotropy over 0.3 meV per magnetic atom. Where the calculated one was larger, PBE and r²SCAN have differed by as much as a factor of two or three.", "The anisotropy is for 0 K, and includes the dipolar energy. We haven't tested the orbital moments against measurements.", "An element's sites are numbered as they come in the structure.", "The remaining notes are on the crystal's structure and ground state.", "In our tests on five chlorides and bromides, the gap in r²SCAN with a U was up to 1.5 eV too narrow.", "r²SCAN+U+rVV10 can choose the wrong magnetic order, or give one to a crystal that really has none."], "caution": "Some of these results are doubtful; see the notes after them.", "values": {"anisotropy_constant_MJ_per_m3": 0.25, "anisotropy_energy_meV_per_magnetic_atom": 0.4, "easy_axis": "[1 0 −0.65]", "direction_is_clear_of_the_known_error": null, "spin_magnetisation_T": 0.18, "orbital_moments_μB": {"spins along [1 0 −0.65]": {"Mn": -0.008}, "spins along [0.82 0 1]": {"Mn": 0.005}}}, "structure": {"cell": {"a": 6.524, "b": 10.646, "c": 7.269, "beta": 92.59}, "sites": [["Rb", "2a", 0, 0, 0], ["Mg", "2b", 0, 0.6712, 0.5], ["Mn", "2b", 0, 0.3265, 0.5], ["Cl", "4c", 0.131, 0.4854, 0.6881], ["Cl", "4c", 0.1767, 0.1776, 0.6801], ["Cl", "4c", 0.1896, 0.8093, 0.7087]], "relaxed_in": "r²SCAN+U+rVV10 (U = 1.7 eV on Mn)", "starting_structure": "a calculated one from the Alexandria database"}, "ground_state": {"method": "r²SCAN+U+rVV10", "program": "dft", "energy_above_hull_meV_per_atom": 48, "magnetic_order": "ferromagnetic", "kind_of_order_is_decided_in_this_method": false}, "notes_on_the_results": {"notes": ["These values may be far off, even in sign, since it is an insulator whose Mn has 4 of one spin's d orbitals, and none of the other's, over 80% full.", "Spin–orbit coupling is added to the collinear state by second variation. In r²SCAN the spin moments within atomic spheres are Mn 3.66, Cl3 0.05 μB. This calculation leaves out the U, so its moments and gap differ from the ground state's. Without spin–orbit coupling, and on a rough k-mesh, the gap is about 0.7 eV.", "The easiest direction comes out as [1 0 −0.65]. Spins along [0.82 0 1] cost 0.396 meV per magnetic atom more, and along b, the hardest, 0.408. The barrier between the first two is K = 0.252 MJ/m³, to within about 0.001 from the k-points and their smearing.", "In meV per magnetic atom, the energy along [0.82 0 1] less that along [1 0 −0.65] is made of +0.388 from spin–orbit coupling in second variation and +0.009 from the dipolar fields between the atoms (without a sample's shape). Half the change in each element's spin–orbit energy is Rb +0.002, Mg +0.000, Mn +0.486, Cl −0.096. That splits what two elements cause together equally between them, and would add up to the first part if second order were exact.", "Orbital moments are means over a site's atoms, projected on orthogonalised (Löwdin) atomic orbitals, in second variation, and positive where parallel to the atom's spin.", "The anisotropy field 2|K|/M would be 3.42 T and the hardness 3.04, but no field, magnetic hardness or energy product is given as a value where μ₀M is under 0.2 T.", "The dipolar part is summed over the spin density of the run without spin–orbit coupling. It leaves out each atom's field on itself, taking an atom to be all the points that lie nearest to it. With touching spheres as the atoms, it would be +0.013 meV per magnetic atom, in place of +0.009.", "In its projected form, r²SCAN sees the spin density only along the direction that is being tested, so a tilt of the spins away from that direction has no exchange field.", "The finest k-mesh has 504 points, with a smearing of 0.05 eV. The directions are compared by their free energies at that smearing. The PAW data and the cutoff, of 528 eV, are the defaults of the DFT code.", "The remaining notes are on the crystal's structure and ground state.", "The magnetic order is undecided, since the lowest states are too close to rank with confidence."]}, "run_times": {"this_property": ["r²SCAN single point (9 atoms, 63 k-points, spin-polarised): 17 s on 4 vCPUs (Intel Xeon).", "NumPy and SciPy, dipolar sum over the spin density: 7 s on 4 vCPUs (Intel Xeon).", "r²SCAN single point with force-theorem magnetic anisotropy, continued from the converged state (9 atoms, 63 k-points, 504-point k-mesh for the non-self-consistent bands, spin-polarised): 2.0 min on 4 vCPUs (Intel Xeon).", "Together these used 9.6 vCPU-minutes."]}}